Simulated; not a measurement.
{"formula": "Pd8Ag2Bi", "space_group": "C2/m", "property": "electric field gradients and quadrupole couplings", "method": {"name": "r²SCAN", "program": "our DFT code", "known_error": "In our tests on 74 crystals, 83 quadrupole couplings of various elements lay typically 10% from the measured ones, and within 25% four times in five, though small ones can be far off."}, "notes": ["The gradients are for atoms at rest. Vzz is the tensor's principal value of largest size. A coupling is the size of eQVzz/h, for the isotope's tabulated quadrupole moment Q (Stone, IAEA, INDC(NDS)-0833, 2021, and for Bi arXiv:2503.19488). A site's number counts its element's sites in the structure's order. The gradients are calculated with harder PAW data than usual, which can change the gradients at elements other than Bi by about a tenth.", "Spin–orbit coupling is left out, which can move the gradients at and beside Bi. In our tests it moved some heavy elements' by next to nothing, and Bi's in Bi₂Se₃ by over half."], "caution": "Some of these results are doubtful; see the notes after them.", "values": {"sites": {"Pd1": {"Vzz_1e21_V_per_m2": 3.7, "asymmetry": 0.27, "isotope": "105Pd", "quadrupole_coupling_size_MHz": 59.0, "highest_NQR_line_MHz": 17.4}, "Pd2": {"Vzz_1e21_V_per_m2": 4.09, "asymmetry": 0.42, "isotope": "105Pd", "quadrupole_coupling_size_MHz": 65.2, "highest_NQR_line_MHz": 19.0}, "Pd3": {"Vzz_1e21_V_per_m2": -4.85, "asymmetry": 0.15, "isotope": "105Pd", "quadrupole_coupling_size_MHz": 77.4, "highest_NQR_line_MHz": 23.1}, "Pd4": {"Vzz_1e21_V_per_m2": -5.25, "asymmetry": 0.16, "isotope": "105Pd", "quadrupole_coupling_size_MHz": 83.8, "highest_NQR_line_MHz": 25.0}, "Ag": {"Vzz_1e21_V_per_m2": -0.61, "asymmetry": 0.31}, "Bi": {"Vzz_1e21_V_per_m2": 9.28, "asymmetry": 0.5, "Vzz_axis": "along b", "isotope": "209Bi", "quadrupole_coupling_size_MHz": 94.7, "highest_NQR_line_MHz": 15.5}}}, "structure": {"cell": {"a": 14.377, "b": 4.081, "c": 6.214, "beta": 104.06}, "sites": [["Pd", "4i", 0.0908, 0, 0.4582], ["Pd", "4i", 0.1824, 0, 0.9097], ["Pd", "4i", 0.3607, 0, 0.8166], ["Pd", "4i", 0.4551, 0, 0.2777], ["Ag", "4i", 0.2734, 0, 0.3621], ["Bi", "2a", 0, 0, 0]], "relaxed_in": "r²SCAN", "starting_structure": "a calculated one from the Alexandria database"}, "ground_state": {"method": "r²SCAN", "program": "our DFT code", "energy_above_hull_meV_per_atom": 3, "magnetic_order": "none"}, "notes_on_the_results": {"notes": ["By Löwdin's projections, Bi's p orbital along the axis of Vzz holds 0.97 electrons, and the two across it 1.01 each on average. These counts move charge from anions to cations, so they compare only between sites with like neighbours, and to about 0.03 electron. In our tests an imbalance of under 0.2 electron followed the gradient poorly.", "The gradient at Pd1, Pd2, Pd3 and Pd4 is what is left of large parts that cancel. In our repeats of gradients over 0.3 × 10²¹ V/m² that passed our other checks, our DFT code's and VASP's sizes differed by over a quarter at 3 of 36 sites of Pd and 12 of 55 of Pt.", "At Pd1, Pd2, Pd3, Pd4 and Ag, a coarser mesh of k-points may change the gradient by up to a quarter, or by 0.04 × 10²¹ V/m² where it is small."]}, "run_times": {"this_property": ["Our DFT code, r²SCAN single point with electric field gradients, 2 runs (11 atoms, 800 eV cutoff): 42 s (540 k-points) and 1.7 min (1,250 k-points) on 16 vCPUs (AMD EPYC).", "Our DFT code, r²SCAN single point (11 atoms, 540 k-points): 25 s on 16 vCPUs (AMD EPYC).", "Together these used 45 vCPU-minutes."]}}